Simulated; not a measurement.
{"formula": "Y3Rh2Ge7", "space_group": "Cmmm", "property": "electric field gradients and quadrupole couplings", "method": {"name": "r²SCAN", "program": "dft", "known_error": "In our tests on 74 crystals, 83 quadrupole couplings of various elements lay typically 10% from the measured ones, and within 25% four times in five, though small ones can be far off."}, "notes": ["The gradients are for atoms at rest. Vzz is the tensor's principal value of largest size. A coupling is the size of eQVzz/h, for the isotope's tabulated quadrupole moment Q (Stone, IAEA, INDC(NDS)-0833, 2021). A site's number counts its element's sites in the structure's order."], "caution": "Some of these results are doubtful; see the notes after them.", "values": {"sites": {"Y1": {"Vzz_1e21_V_per_m2": -2.18, "asymmetry": 0.21}, "Y2": {"Vzz_1e21_V_per_m2": 0.54, "asymmetry": 0.01}, "Rh": {"Vzz_1e21_V_per_m2": -2.11, "asymmetry": 0.01}, "Ge1": {"Vzz_1e21_V_per_m2": 7.47, "asymmetry": 0.07, "Vzz_axis": "along b", "isotope": "73Ge", "quadrupole_coupling_size_MHz": 35.4, "highest_NQR_line_MHz": 5.9}, "Ge2": {"Vzz_1e21_V_per_m2": 10.4, "asymmetry": 0.52, "Vzz_axis": "along a", "isotope": "73Ge", "quadrupole_coupling_size_MHz": 49.2, "highest_NQR_line_MHz": 8.02}, "Ge3": {"Vzz_1e21_V_per_m2": 15.0, "asymmetry": 0.14, "Vzz_axis": "along c", "isotope": "73Ge", "quadrupole_coupling_size_MHz": 71.3, "highest_NQR_line_MHz": 11.9}, "Ge4": {"Vzz_1e21_V_per_m2": 15.7, "asymmetry": 0.05, "Vzz_axis": "along a", "isotope": "73Ge", "quadrupole_coupling_size_MHz": 74.4, "highest_NQR_line_MHz": 12.4}}}, "structure": {"cell": {"a": 4.27, "b": 25.621, "c": 4.241}, "sites": [["Y", "2a", 0, 0, 0], ["Y", "4j", 0, 0.317, 0.5], ["Rh", "4i", 0, 0.13, 0], ["Ge", "2c", 0.5, 0, 0.5], ["Ge", "4i", 0, 0.2232, 0], ["Ge", "4i", 0, 0.4147, 0], ["Ge", "4j", 0, 0.0848, 0.5]], "relaxed_in": "r²SCAN", "starting_structure": "a calculated one from the Alexandria database"}, "ground_state": {"method": "r²SCAN", "program": "dft", "energy_above_hull_meV_per_atom": 70, "magnetic_order": "none"}, "notes_on_the_results": {"notes": ["At Ge1, a coarser mesh of k-points changes the gradient by 6%.", "By Löwdin's projections, Ge2's p orbital along the axis of Vzz holds 0.86 electrons, and the two across it 1.07 each on average; Ge3's p orbital along the axis of Vzz holds 0.77 electrons, and the two across it 0.98 each on average; Ge4's p orbital along the axis of Vzz holds 0.77 electrons, and the two across it 0.98 each on average. These counts move charge from anions to cations, so they compare only between sites with like neighbours, and to about 0.03 electron. In our tests such counts followed large changes of a gradient, but not always those of about 10%.", "At Y1, Y2 and Rh, a coarser mesh of k-points may change the gradient by up to a quarter, or by 0.04 × 10²¹ V/m² where it is small."]}, "run_times": {"this_property": ["r²SCAN single point with electric field gradients, 2 runs (12 atoms): 12 s (810 k-points) and 15 s (384 k-points) on 16 vCPUs.", "r²SCAN single point (12 atoms, 384 k-points): 15 s on 16 vCPUs (AMD EPYC).", "Together these used 11 vCPU-minutes."]}}